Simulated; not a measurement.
{"material": "amorphous Ge₂₄Se₆₃S₇Te₆", "family": "infrared chalcogenide glasses", "design": {"base": "Se", "second": "Ge", "second_percent": 24, "third": "Te", "third_percent": 6, "fourth": "S", "fourth_percent": 7}, "nominal_atomic_percent": {"Ge": 24.0, "S": 7.0, "Se": 63.0, "Te": 6.0}, "method": "One cell of this glass, which learned potentials quenched from the melt and DFT then relaxed. One cell's values scatter about the glass's. The melts were cooled under a load, which was chosen to bring six trial glasses near their measured densities. So fast a quench leaves more disorder than a real glass has, and the composition may really crystallise or unmix. VASP then calculated the cells in r²SCAN+rVV10 at one k-point, without spin. A cell counts as relaxed if no force is over 0.15 eV/Å. A learned potential proposes how the ions follow a strain or a field, and directions in which it slides are pinned. That can leave one cell's modulus a fifth too high. The moduli are Voigt's averages, an upper bound. Neighbours are counted within 0.4 Å of the sum of their covalent radii but not across four-membered rings, and their means are over the atoms. The mean bond length averages each kind of bond's median. The formation energy is from the elements' crystals and molecules, whose runs had their own cutoff and k-meshes, with no correction. The electrons' responses are plain r²SCAN's. The spectrum is of independent electrons on a finer mesh, with the empty bands raised by HSE06's shift. Tauc's line is fitted where α is 100,000 to 400,000 per cm. The index is at 1550 nm, from that spectrum alone. The index leaves out the defects' absorption, below the Tauc gap or under 0.25 eV in r²SCAN. A nearly gapless cell's index can be a fifth from the others'.", "check_against_measurements": {"summary": "Against measurements on chalcogenide films and glasses, this method's mean error, and its root-mean-square error in a change, were: density 3% low and 4% (32 cases, and 1 with no value); Young's modulus 14% low and 20% (32 cases); index 7% high and 11% (18 cases); dielectric constant κ 4% high and 24% (8 cases, and 2 with no value); Tauc gap 22% low and 29% (27 cases). Over amorphous materials of all sorts, they were 1% high and 2% for 50 bond lengths, and 1% high and 13% for 53 coordination numbers. Between like materials the Tauc gap did no better than predicting no change. There were too few cases to judge dielectric constant κ. No formation energy or thermal conductivity was compared.", "properties": {"density": {"bar": "met", "least_change_taken_as_resolved": "10%"}, "Young's modulus": {"bar": "missed, with an error in a change of 20%, against a bar of 13% and 44% for predicting no change", "least_change_taken_as_resolved": "22%"}, "refractive index": {"bar": "missed, with an error in a change of 11%, against a bar of 3.5% and 22% for predicting no change", "least_change_taken_as_resolved": "13%"}, "mean bond length": {"bar": "missed, with an error in a change of 2.7% among films, against a bar of 2% and 22% for predicting no change", "least_change_taken_as_resolved": "4%"}, "mean coordination number": {"bar": "missed, with an error in a change of 13% (15% among films), against a bar of 10% and 69% for predicting no change", "least_change_taken_as_resolved": "17%"}}, "failed": {"Tauc gap, between like materials": "an error in a change of 29%, against a bar of 9% and 24% for predicting no change"}}, "atoms_in_the_cell": {"Ge": 24, "S": 7, "Se": 63, "Te": 6}, "density_g_per_cm3": 4.042, "youngs_modulus_gpa": 12.952, "mean_coordination": 2.48, "mean_bond_length_angstrom": 2.377, "formation_energy_ev_per_atom": -0.141, "static_dielectric_constant": 7.586, "refractive_index": 2.45, "tauc_gap_ev": 1.723, "bulk_modulus_gpa": 10.573, "shear_modulus_gpa": 4.997, "electronic_dielectric_constant": 5.941, "hse06_gap_between_levels_at_gamma_ev": 1.738, "failures": [], "structure_from_the_learned_potential": {"cubic_cell_side_angstrom": 14.698, "positions_angstrom": {"Ge": [[10.758, 6.912, 1.416], [5.428, 14.632, 2.951], [8.002, 5.329, 11.833], [8.706, 2.559, 4.278], [1.711, 5.897, 12.204], [10.31, 11.747, 7.922], [6.292, 12.464, 10.666], [3.668, 4.819, 14.194], [2.223, 6.351, 2.447], [2.187, 14.041, 2.136], [11.997, 11.216, 4.772], [13.522, 7.276, 2.572], [0.5, 0.168, 14.005], [6.503, 6.846, 8.829], [0.375, 8.479, 10.363], [5.512, 11.264, 4.461], [2.479, 0.073, 10.985], [5.312, 10.286, 8.055], [10.968, 3.548, 14.408], [2.855, 1.235, 5.007], [12.293, 13.837, 7.297], [7.931, 5.003, 6.482], [2.607, 11.425, 9.905], [3.615, 8.887, 2.997]], "S": [[9.143, 4.729, 4.629], [4.251, 13.452, 1.502], [12.748, 7.25, 0.459], [9.732, 4.95, 1.026], [7.587, 2.595, 2.332], [3.89, 0.911, 6.958], [1.915, 14.025, 4.362]], "Se": [[13.591, 9.548, 5.408], [8.666, 7.6, 12.055], [4.729, 6.447, 7.285], [1.388, 4.281, 13.882], [12.057, 2.429, 8.693], [5.901, 8.861, 9.904], [2.975, 7.191, 4.514], [2.921, 10.197, 7.899], [2.424, 4.279, 6.357], [5.935, 8.507, 2.468], [4.414, 2.022, 3.413], [2.245, 13.578, 12.999], [10.66, 1.219, 4.177], [9.83, 4.165, 10.822], [9.388, 8.825, 0.952], [8.462, 11.536, 11.222], [14.037, 1.424, 12.375], [0.151, 5.311, 2.834], [14.605, 9.294, 3.308], [9.702, 12.674, 14.57], [6.299, 9.629, 6.021], [2.143, 7.351, 9.186], [1.506, 1.378, 1.116], [7.209, 1.777, 5.965], [1.614, 5.147, 9.949], [1.047, 2.724, 5.271], [12.338, 6.48, 9.095], [5.986, 12.563, 8.337], [6.777, 10.713, 2.555], [4.68, 0.933, 10.476], [14.558, 7.332, 12.369], [12.775, 2.559, 0.904], [11.739, 11.011, 2.404], [1.106, 2.017, 10.844], [4.115, 5.09, 1.802], [9.417, 1.802, 13.78], [13.06, 8.669, 9.076], [12.853, 13.418, 5.033], [8.615, 6.874, 7.754], [5.958, 13.496, 5.018], [1.875, 13.499, 9.09], [13.685, 0.875, 8.11], [5.877, 5.502, 5.451], [6.205, 5.034, 10.32], [9.937, 10.695, 5.814], [11.793, 3.908, 6.874], [9.957, 14.088, 7.711], [7.447, 0.48, 1.766], [2.157, 8.37, 1.165], [12.598, 11.847, 8.559], [13.731, 13.345, 0.401], [13.453, 5.484, 7.213], [0.863, 10.595, 11.264], [6.37, 14.6, 11.715], [4.369, 11.314, 11.539], [11.459, 7.043, 3.685], [3.813, 6.782, 12.859], [10.035, 12.699, 2.172], [0.935, 12.209, 1.301], [8.112, 2.989, 7.735], [8.965, 10.336, 9.291], [5.03, 3.086, 13.329], [3.197, 10.944, 4.018]], "Te": [[7.177, 4.227, 14.109], [3.34, 2.89, 8.314], [7.42, 8.151, 14.215], [11.784, 4.843, 12.269], [12.304, 2.977, 3.359], [11.031, 14.489, 13.354]]}}, "structure_relaxed_by_dft": {"cubic_cell_side_angstrom": 14.685, "positions_angstrom": {"Ge": [[10.842, 6.851, 1.458], [5.465, 14.627, 2.911], [7.958, 5.372, 11.804], [8.769, 2.558, 4.301], [1.69, 6.032, 12.243], [10.258, 11.667, 7.92], [6.195, 12.495, 10.55], [3.652, 4.882, 14.216], [2.214, 6.274, 2.533], [2.224, 14.035, 2.057], [12.08, 11.169, 4.846], [13.576, 7.218, 2.698], [0.505, 0.211, 13.949], [6.436, 6.842, 8.798], [0.278, 8.545, 10.279], [5.532, 11.217, 4.366], [2.396, 0.195, 10.899], [5.212, 10.276, 7.974], [10.983, 3.537, 14.43], [2.896, 1.16, 4.967], [12.271, 13.77, 7.412], [7.885, 5.008, 6.467], [2.495, 11.512, 9.784], [3.604, 8.843, 2.949]], "S": [[9.134, 4.746, 4.63], [4.304, 13.474, 1.415], [12.881, 7.058, 0.551], [9.769, 4.908, 1.123], [7.639, 2.588, 2.345], [3.973, 0.805, 6.888], [1.956, 13.944, 4.286]], "Se": [[13.658, 9.505, 5.503], [8.645, 7.651, 11.901], [4.669, 6.425, 7.257], [1.329, 4.445, 13.964], [11.555, 2.329, 8.276], [5.761, 8.862, 9.843], [2.972, 7.223, 4.556], [2.81, 10.278, 7.781], [2.275, 4.182, 6.445], [5.91, 8.404, 2.424], [4.42, 2.021, 3.376], [2.234, 13.634, 12.887], [10.745, 1.255, 4.21], [9.757, 4.124, 10.842], [9.602, 8.811, 0.847], [8.344, 11.545, 11.149], [13.982, 1.461, 12.343], [0.181, 5.23, 3.101], [14.659, 9.251, 3.387], [9.758, 12.633, 0.01], [6.235, 9.581, 5.968], [2.12, 7.438, 9.187], [1.554, 1.402, 1.077], [7.281, 1.738, 5.977], [1.716, 5.224, 10.009], [1.016, 2.512, 5.405], [12.314, 6.402, 9.238], [5.922, 12.556, 8.227], [6.803, 10.59, 2.482], [4.589, 1.105, 10.477], [14.495, 7.451, 12.327], [12.826, 2.57, 0.886], [11.921, 10.998, 2.471], [1.071, 2.167, 10.886], [4.161, 5.117, 1.838], [9.441, 1.789, 13.76], [12.959, 8.623, 8.946], [12.927, 13.378, 5.164], [8.562, 6.888, 7.745], [5.987, 13.441, 4.953], [1.813, 13.619, 8.984], [13.402, 0.908, 8.407], [5.817, 5.447, 5.44], [6.136, 5.042, 10.31], [9.967, 10.616, 5.791], [12.052, 3.957, 6.637], [9.904, 14.004, 7.691], [7.519, 0.474, 1.79], [2.054, 8.26, 1.19], [12.532, 11.752, 8.659], [13.752, 13.355, 0.372], [13.688, 5.179, 7.742], [0.74, 10.703, 11.13], [6.299, 14.607, 11.623], [4.255, 11.362, 11.409], [11.482, 7.067, 3.764], [3.828, 6.862, 12.895], [10.122, 12.614, 2.298], [0.975, 12.193, 1.216], [8.061, 3.028, 7.767], [8.849, 10.293, 9.252], [5.018, 3.157, 13.348], [3.214, 10.95, 3.87]], "Te": [[7.147, 4.332, 14.115], [3.631, 2.835, 8.199], [7.585, 8.205, 14.146], [11.699, 4.891, 12.29], [12.389, 2.987, 3.353], [11.017, 14.467, 13.4]]}}, "run_times": ["melt and quench on a learned NEP in LAMMPS, and an anneal on PET-MAD-S 1.6, 6 runs (100 atoms): 1,304 to 1,513 s each on 4 vCPUs (AMD EPYC).", "r²SCAN+rVV10 relaxation in VASP, 6 runs (100 atoms): 946 to 4,475 s each on 16 vCPUs (AMD EPYC, Intel Xeon).", "r²SCAN response to a field in VASP, 4 runs (100 atoms): 1,341 to 4,858 s each on 16 vCPUs (AMD EPYC, Intel Xeon).", "r²SCAN+rVV10 force constants in VASP, 4 runs (100 atoms): 846 to 1,056 s each on 16 vCPUs (AMD EPYC).", "r²SCAN+rVV10 elastic constants in VASP, 6 runs (100 atoms): 1,111 to 3,135 s each on 16 vCPUs (AMD EPYC).", "HSE06 levels in VASP, 4 runs (100 atoms): 227 to 371 s each on 16 vCPUs (AMD EPYC, Intel Xeon).", "r²SCAN optical spectrum in VASP, 4 runs (100 atoms): 799 to 1,051 s each on 16 vCPUs (AMD EPYC)."]}